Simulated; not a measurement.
{"title": "The binding of F–N pairs in Al", "host": {"structure": "face-centred cubic", "space_group": "Fm-3m (225)", "sites_in_the_supercell": 108, "its_shortest_side_Å": 12.0}, "method": "Plane-wave PAW DFT in VASP 6.6.1, at 0 K and with no zero-point energy, in one periodic supercell of the ideal crystal. The learned potential PET-MAD proposed starts, and r²SCAN relaxed them. PBEsol and RPBE are single points on those structures, scaled to each one's own volume, and might themselves prefer others. r²SCAN is corrected to a denser k-mesh, on which the other two ran self-consistently. All three share r²SCAN's correction for elastic images. Relaxations were at a fixed lattice, at 420 eV on a 2×2×2 shifted mesh. The pairs' began shaken, and any symmetry that they nearly ended with was then made exact. The guests' values are from final single points at 500 eV, on a 4×4×4 shifted mesh in r²SCAN, with Gaussian smearing of 0.2 eV extrapolated to none. The denser mesh is 6×6×6 shifted, with r²SCAN's density held, so VASP warns of its stress and forces, which aren't used. For the binding at 2.72 and 3.16 Å, the pair and its lone guests were relaxed further, on forces corrected to those final settings, wherever that lowered them. The lone guests are shown after that, and the other pairs' values count from them as they were before it. The potential relaxed 56 placings of the pair, and r²SCAN 5 of those: the nearest few, and the potential's lowest. So a lower form, or a bound one further apart, can have been missed. Sites are compared without the correction for images, with a replaced atom going to the bulk. No run with a guest had spin.", "definitions": "A binding energy is the total energy of the two lone guests' cells, less that of the pair's cell and the perfect one, so it's positive where they attract. It's corrected for each cell's elastic energy with its periodic images, by point dipoles in an anisotropic continuum, from r²SCAN's stresses and stiffness in all three methods. Each guest is on the site that r²SCAN found lowest for it alone, of those listed as tried, and may shift in a pair. Only the lowest place of each sort is given, and another, such as a second kind of void, can lie within 0.03 eV. The host lacks only the atoms that the guests replace. No further vacancy, antisite or third guest takes part, and nothing precipitates, though any of those may lie far lower. Spins are collinear, with no spin–orbit coupling. A relaxation volume is that by which the free crystal would swell, and a moment is that in the atom's own sphere. A guest's neighbours are the host's atoms up to 0.35 Å beyond its nearest. A lone guest's offset of under 0.1 Å from its site may only be left from a shaken start.", "lab_check": "Pairs of a substitutional and an interstitial guest missed our mark against measurements. For O with Ti, V and Ta in Nb, r²SCAN binds too weakly by 0.19, 0.14 and 0.24 eV (27, 25 and 80%), so its mean error is 37% of their mean binding, where the mark was 30%. The signs and the order are right. Those measurements (Lauf and Altstetter, Acta Metall. 27, 1979) rest on a model of trapping in alloys of a few per cent. No other host, and no interstitial but O, was checked.", "known_errors": "The cell's size is probably the largest error. Going from 108 to 256 atoms moved r²SCAN's binding energy of the closest pair by 0.004 eV (2%) for Al–Al in Cu and 0.005 (10%) for Cu–Cu in Al, but by 0.08 (48%) for Ti–O in Al, whose greatest fell by 0.06 (60%). So one of under about 0.1 eV may be the cell's, even where the methods agree. Relaxing at the coarser settings can leave 0.02 eV, which is 20% of a weak binding of 0.1 eV. In five cases, denser meshes moved r²SCAN's by up to 0.024 eV (at most 14% of a case's largest), and the other two methods', with the shared correction, by up to 0.04 (at most 42%). In two, a higher cutoff with harder datasets moved them by up to 0.008 eV (5%). Those tests moved a lone guest's relaxation volume by up to 1.3 Å³ (20%). A harder search with the same potential, from another seed, found no lower pair in 6 of 6 cases. All these tests were in Al or Cu, but for one of the self-consistent mesh in Mo. Halving the smearing moves a binding energy by 0.005 eV on average (5% of a weak one), and by up to 0.025. No second code has repeated these values.", "host's_volume_per_atom_Å³": {"r²SCAN": 15.85, "PBEsol": 16.19, "RPBE": 16.76}, "lone_guests_in_r²SCAN": {"F": {"site": "off-centre in a vacancy of Al", "other_sites_tried_eV_above_it": {"between the sites": 0.28}, "neighbours_Å": "3 Al at 1.94", "off_its_site_Å": 1.54, "Bader_charge": -1.05, "relaxation_volume_Å³": 2.4, "principal_elastic_dipoles_eV": [-1.6, 2.8, 2.9]}, "N": {"site": "between the sites", "other_sites_tried_eV_above_it": {"started in a vacancy of Al, but a host atom then left its own site": 0.78}, "neighbours_Å": "4 Al at 1.85", "Bader_charge": -2.47, "relaxation_volume_Å³": 11.1, "principal_elastic_dipoles_eV": [6.5, 6.5, 6.5]}}, "pairs": [{"distance_Å": 2.46, "binding_energy_eV": {"r²SCAN": 0.286, "PBEsol": 0.241, "RPBE": 0.23}, "of_which_the_corrections_eV": {"for_images": 0.005, "r²SCAN's_to_the_densest_mesh": 0.048}, "r²SCAN": {"shared_neighbours": 2, "host's_largest_move_Å": 0.18, "F": {"neighbours_Å": "1 Al at 1.86, 2 Al at 2.07", "off_its_site_Å": 1.34, "Bader_charge": -1.02}, "N": {"neighbours_Å": "1 Al at 1.84, 1 Al at 1.85, 2 Al at 1.86", "Bader_charge": -2.44}}}, {"distance_Å": 2.69, "binding_energy_eV": {"r²SCAN": 0.383, "PBEsol": 0.296, "RPBE": 0.298}, "of_which_the_corrections_eV": {"for_images": 0.008, "r²SCAN's_to_the_densest_mesh": 0.063}, "r²SCAN": {"shared_neighbours": 1, "change_in_relaxation_volume_Å³": 0.0, "host's_largest_move_Å": 0.25, "F": {"neighbours_Å": "1 Al at 1.91, 1 Al at 1.96, 1 Al at 1.99", "off_its_site_Å": 1.55, "Bader_charge": -1.03}, "N": {"neighbours_Å": "1 Al at 1.84, 1 Al at 1.85, 1 Al at 1.87, 1 Al at 1.88", "Bader_charge": -2.46}}}, {"distance_Å": 2.72, "binding_energy_eV": {"r²SCAN": -0.563, "PBEsol": -0.606, "RPBE": -0.555}, "of_which_the_corrections_eV": {"for_images": 0.003, "r²SCAN's_to_the_densest_mesh": 0.085}, "r²SCAN": {"shared_neighbours": 0, "host's_largest_move_Å": 0.17, "F": {"neighbours_Å": "3 Al at 1.93", "off_its_site_Å": 1.6, "Bader_charge": -1.04}, "N": {"neighbours_Å": "3 Al at 1.81", "Bader_charge": -2.24}}}, {"distance_Å": 2.74, "binding_energy_eV": {"r²SCAN": 0.35, "PBEsol": 0.277, "RPBE": 0.276}, "of_which_the_corrections_eV": {"for_images": 0.012, "r²SCAN's_to_the_densest_mesh": 0.062}, "r²SCAN": {"shared_neighbours": 1, "host's_largest_move_Å": 0.31, "F": {"neighbours_Å": "1 Al at 1.90, 2 Al at 1.95", "off_its_site_Å": 1.68, "Bader_charge": -1.03}, "N": {"neighbours_Å": "1 Al at 1.85, 2 Al at 1.86, 1 Al at 1.87", "Bader_charge": -2.46}}}, {"distance_Å": 3.16, "binding_energy_eV": {"r²SCAN": -0.601, "PBEsol": -0.621, "RPBE": -0.563}, "of_which_the_corrections_eV": {"for_images": 0.004, "r²SCAN's_to_the_densest_mesh": 0.09}, "r²SCAN": {"shared_neighbours": 0, "host's_largest_move_Å": 0.15, "F": {"neighbours_Å": "3 Al at 1.94", "off_its_site_Å": 1.53, "Bader_charge": -1.04}, "N": {"neighbours_Å": "3 Al at 1.81", "Bader_charge": -2.25}}}], "greatest_binding_energy_of_these_eV": {"r²SCAN": 0.383, "PBEsol": 0.296, "RPBE": 0.298}, "the_methods'_agreement": {"the_closest_form": "attracts in r²SCAN, PBEsol and RPBE", "each_method's_lowest_form": "attracts in r²SCAN, PBEsol and RPBE", "methods_that_prefer_another_form_than_r²SCAN's_by_over_0.02_eV": "none"}, "pairing_constant": {"about": "The number of pairs over the product of the lone guests' numbers, all three counted per host atom, in a dilute solution at equilibrium. It's summed over the listed forms that bind, each by its number of orientations, and has no vibrational or magnetic entropy, so it's good only to an order of magnitude at best. It's less sure where a lone guest rattles on its site, as F does in Cu, whose 24 orientations could as well count as one. The guests may not move fast enough to reach it.", "log10_at_100_°C": {"r²SCAN": 5.7, "PBEsol": 4.6, "RPBE": 4.6}, "log10_at_400_°C": {"r²SCAN": 3.5, "PBEsol": 2.9, "RPBE": 2.9}}, "atoms_near_r²SCAN's_lowest_pair_Å": "F 0.00 0.00 0.00; N 0.08 1.83 -1.97; Al 1.35 0.88 -1.03; Al -1.00 2.95 -0.98; Al -0.97 0.78 -3.10; Al 1.14 2.90 -3.09; Al -1.02 -1.24 -1.12; Al 1.16 -1.21 1.07; Al 1.10 0.85 2.95; Al -2.98 0.84 -1.05; Al -2.91 -1.14 0.94; Al -0.89 -1.14 2.96; Al 1.16 2.91 1.02; Al 1.09 -1.18 -3.04; Al 1.10 4.89 -1.04; Al -2.94 2.85 -3.06; Al 3.12 0.85 0.99; Al -0.90 4.88 -3.04; Al -0.90 -3.13 0.95; Al 3.17 2.89 -1.05", "doubts": ["Some of these results are doubtful; see the notes after them."], "notes_on_the_results": {"doubts": ["Alone, F is in effect an interstitial bound to a vacancy, so part of a binding may be to the vacancy.", "r²SCAN's binding energy is still -0.60 eV in the farthest form, so further shells, and the guests' periodic images, may matter too."]}, "run_times": ["a reference's energy against its size, by r²SCAN in VASP (1 atoms): 53 s on 32 vCPUs (AMD EPYC).", "a reference's energy against its size, by PBEsol in VASP (1 atoms): 31 s on 32 vCPUs (AMD EPYC).", "a reference's energy against its size, by RPBE in VASP (1 atoms): 35 s on 32 vCPUs (AMD EPYC).", "a relaxation by r²SCAN at the quick settings, in VASP, 21 runs (108 to 109 atoms): 159 to 1,739 s each on 32 vCPUs (AMD EPYC, Intel Xeon).", "the strained host, for its stiffness, by r²SCAN in VASP, 6 runs (1 atoms): 191 to 357 s each on 32 vCPUs (AMD EPYC).", "tests of the perfect cell for a distortion and a moment, by r²SCAN in VASP (108 atoms): 1,274 s on 32 vCPUs (AMD EPYC).", "a single point by r²SCAN at the final settings, and on a denser mesh with its density held, in VASP, 14 runs (108 to 109 atoms): 887 to 7,228 s each on 32 vCPUs (AMD EPYC, Intel Xeon).", "a search with the learned potential PET-MAD, 9 runs: 35 to 182 s each on 8 vCPUs (AMD EPYC, Intel Xeon).", "a single point by PBEsol at the final settings, in VASP, 10 runs (108 to 109 atoms): 220 to 7,167 s each on 32 vCPUs (AMD EPYC, Intel Xeon).", "a single point by RPBE at the final settings, in VASP, 10 runs (108 to 109 atoms): 363 to 4,008 s each on 32 vCPUs (AMD EPYC, Intel Xeon)."]}